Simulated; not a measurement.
{"step": "Al(C2H5)(Cp)* → Al(C2H5)* + (Cp)*", "abbreviations": {"Cp": "cyclopentadienyl, C5H5"}, "face": "Al₃Ta(110)", "about": "Part of a network of reactions for the thermal atomic layer deposition of Al3Ta on itself. The slab was cut from the crystal at rev-vdW-DF2's lattice (a = 3.846, c = 8.550 Å), and is 8.1 Å thick, with its lowest 57% of atoms held and Al outermost. In rev-vdW-DF2 it had the lowest surface energy of 23 endings of 9 low-index faces that aren't polar, each in its smallest cell, at chemical potentials midway between those of the film's equilibria with its two neighbouring solids. In rev-vdW-DF2's tests of this slab with Cl, CO and an adatom, a finer k-mesh than the energies' moved an energy of adsorption by up to 0.01 eV (0.7%), a wider cell (where the site was the same) by 0.01 eV (0.6%), and more held layers by 0.04 eV (2.3%), where the percentages are of those energies' mean size.", "method": "Plane-wave PAW DFT in our DFT code. rev-vdW-DF2 made the structures and vibrations, from starts that learned potentials proposed, and r²SCAN+rVV10, optB88-vdW and RPBE are single points on those structures. optB88-vdW is close kin to rev-vdW-DF2, so their agreement shows little, and RPBE has no dispersion, so it binds large fragments too weakly. A star marks what is adsorbed. Each fragment is alone in its cell on a clean face, where a film that grows is crowded and rough. Energies are electronic, with no zero-point energy unless they say so. The slab is Al66Ta18, with its lowest 48 atoms held, in a cell of 1.40 nm² by 27.5 Å, with a dipole correction. Its k-mesh is 2×2 shifted for structures and 3×3 for energies, which are extrapolated from a Gaussian smearing of 0.2 eV. Each energy had a search for lower electronic states. rev-vdW-DF2's also tested for a magnet, and the other methods have spin only where it found one. Wavenumbers are with the slab held still, so by the reduced mass the stretch of a bond to one of its atoms is too low, by up to about half where that atom is much the lighter. Reactants and products are each at their lowest found, and apart, from runs that aren't among those timed here. Atoms count as bonded within 1.22 times the sum of their covalent radii plus 0.1 Å, and hollows of different stacking aren't told apart.", "search": "The learned potential PET-MAD began 32 scans, and refined the lowest, which it also tried at 24 other places. Another learned potential climbed from 32 copies of the lowest tops. DFT tried 4 of the lowest paths, and a lower one may exist. Moves between sites and conformers are taken to be faster than the step. One calculator jumped between all these structures, which is the likely cause of any warning on its trajectory's energy.", "known_errors": ["Against 15 barriers of small molecules on Ru, Rh, Ir and NiAl, derived from measurements (three are those of functionals that match molecular beams, one of them RPBE), the mean absolute error was 0.41 eV (46% of the mean size) in rev-vdW-DF2, 0.50 (55%) in r²SCAN+rVV10, 0.35 (39%) in optB88-vdW and 0.16 (18%) in RPBE. On average rev-vdW-DF2 put the 7 from the gas 0.56 eV (77%) too low, the 5 splittings on the surface 0.29 eV (31%) too low and the 3 recombinations 0.28 eV (22%) too high. In rev-vdW-DF2, 29 differences between them of over 0.2 eV (0.87 on average) were 58% off, and 86% had the right sign. So rev-vdW-DF2 missed our pass mark (0.2 eV and 25%, with differences under 50% off and 85% right in sign). RPBE met it. Trends between faces are barely tested. No measured case had a halogen, a precursor or a large ligand, or was on Mo or a silicide.", "In all 26 whole reactions that were checked against tabulated enthalpies (of metal halides, carbonyls and RuO₄), all four methods put the way from the gaseous precursor to the film too far uphill, by a mean 1.6 to 1.9 eV a molecule (47% to 57% of the mean size). Their spread doesn't show this error, and how it's shared among the steps is unknown.", "A random 162 steps were searched again on PET-MAD alone, about three times as hard and from another seed. In rev-vdW-DF2 its top was over 0.1 eV lower (about 14% of a typical barrier) in 24, and that much higher in 11. Only 10 of the lower ones were converged saddles that lead to the products, and those were at most 0.5 eV lower.", "As a test of the program alone, VASP made r²SCAN+rVV10 single points on the same structures for 1099 steps of smaller fragments without spin. Its barriers differed from our DFT code's by a mean 0.004 eV (0.6% of their mean size), and by at most 0.03."], "outcome": "The top is a saddle that was converged on DFT's forces, with a negative curvature along its mode. DFT relaxations from its two sides gave the structures before and after it. Those could stop at 0.05 eV/Å, so either may be a shelf and no true minimum.", "top_above_the_reactants_eV": {"rev-vdW-DF2": 0.26, "r²SCAN+rVV10": 0.28, "optB88-vdW": 0.23, "RPBE": 0.15, "range": "0.13 eV, 57% of their mean size (0.05 eV without RPBE)"}, "reaction_energy_eV": {"rev-vdW-DF2": 0.09, "r²SCAN+rVV10": 0.17, "optB88-vdW": 0.06, "RPBE": -0.12, "range": "0.29 eV, 264% of their mean size (0.11 eV without RPBE)", "signs": "differ, but only by RPBE's"}, "rates": {"about": "By transition-state theory, at kT/h over the highest in free energy of the top and the two sides, with no tunnelling, diffusion or count of equivalent paths. Where two fragments meet, a constant is per site, and is to be multiplied by both coverages. The adsorbate's atoms vibrate harmonically on a rigid slab, with imaginary modes and those under 50 cm⁻¹ raised to that, which understates the entropy of what is loosely bound.", "°C": [200, 300, 400], "forward": {"rev-vdW-DF2_zero_point_change_to_the_top_eV": 0.0, "rev-vdW-DF2_prefactor_over_the_top_at_300_°C_per_s": "2.5e+12", "log10_rate_constant_per_s": {"rev-vdW-DF2": [9.6, 10.1, 10.5], "r²SCAN+rVV10": [9.4, 9.9, 10.3], "optB88-vdW": [9.8, 10.3, 10.6], "RPBE": [10.8, 11.1, 11.3], "range": [1.4, 1.2, 1.0], "range_without_RPBE": [0.4, 0.4, 0.3]}}, "backward": {"rev-vdW-DF2_zero_point_change_to_the_top_eV": 0.01, "rev-vdW-DF2_prefactor_over_the_top_at_300_°C_per_s": "7.0e+11", "log10_rate_constant_per_s": {"rev-vdW-DF2": [10.0, 10.3, 10.5], "r²SCAN+rVV10": [10.5, 10.8, 10.9], "optB88-vdW": [9.9, 10.2, 10.5], "RPBE": [8.9, 9.4, 9.8], "range": [1.6, 1.4, 1.1], "range_without_RPBE": [0.6, 0.6, 0.4]}}}, "in_rev-vdW-DF2": {"apart": {"Al(C2H5)(Cp)*": "Al to 3 Al and 1 Ta; C to 1 Al", "Al(C2H5)*": "Al to 3 Al and 1 Ta", "(Cp)*": "C to 1 Al (×2)"}, "along_the_path": {"before": {"eV_against_the_top_on_the_structures_mesh": -0.26, "parting_Al1–C9_Å": 2.51, "bonded": "Al to 3 Al and 1 Ta; C to 1 Al"}, "top": {"eV_against_the_top_on_the_structures_mesh": 0.0, "parting_Al1–C9_Å": 3.01, "bonded": "Al to 5 Al and 1 Ta; C to 1 Al"}, "after": {"eV_against_the_top_on_the_structures_mesh": -0.21, "parting_Al1–C9_Å": 4.67, "bonded": "Al to 3 Al and 1 Ta; C to 1 Al (×2)"}}, "at_the_top": {"bonds_to_the_slab_Å": {"Al1–Al(s)": [2.58, 2.7, 2.73, 2.95, 3.0], "Al1–Ta(s)": [3.39], "C15–Al(s)": [2.22]}, "own_bonds_Å": {"Al1–C2": 2.01, "C2–C5": 1.53, "C9–C11": 1.43, "C11–C13": 1.39, "C13–C15": 1.43, "C9–C17": 1.41, "C15–C17": 1.44}, "bader_charge_e": -0.61, "bader_charges_e": {"Al1": 0.77, "C2": -0.63, "C5": 0.03, "C9": -0.17, "C11": -0.09, "C13": -0.05, "C15": -0.4, "C17": -0.18}, "work_function_eV": {"clean": 4.01, "with_it": 3.93}, "d_band_centre_of_the_bonded_atoms_when_clean_eV": 0.47, "largest_move_of_a_slab_atom_Å": 0.28, "wavenumbers_cm-1": "37 51 59 68 81 102 130 150 160 174 196 231 234 271 545 570 586 612 726 731 756 811 820 842 868 901 933 980 982 1001 1045 1054 1107 1147 1211 1238 1328 1358 1364 1395 1401 1437 1441 1445 2918 2929 2965 2973 2984 3087 3105 3115 3122 3138", "structure_Å": "Al1 0.00 0.00 1.23; C2 -0.91 -0.39 2.98; H3 -1.99 -0.29 2.77; H4 -0.66 0.43 3.69; C5 -0.61 -1.75 3.61; H6 0.47 -1.89 3.80; H7 -1.13 -1.87 4.58; H8 -0.92 -2.58 2.96; C9 1.41 2.13 2.83; H10 0.36 2.32 3.05; C11 2.14 0.95 3.16; H12 1.74 0.03 3.59; C13 3.49 1.17 2.88; H14 4.30 0.46 3.02; C15 3.63 2.50 2.34; H16 4.54 3.09 2.38; C17 2.31 3.09 2.34; H18 2.09 4.14 2.14; Ta(s) 2.37 0.02 -1.19; Al(s) -0.35 -0.01 -1.32; Al(s) -1.66 -2.17 -0.01; Al(s) 1.05 2.24 0.15; Al(s) 1.05 -2.20 0.01; Al(s) -1.64 2.14 0.03; Al(s) 3.80 2.14 0.16"}}, "doubts": ["Some of these results are doubtful; see the notes after them."], "notes_on_the_results": {"doubts": ["On a rigid slab the saddle has no imaginary mode, so its lowest one is left out of the rates."]}, "run_times": ["a search for a fragment's poses with the learned potential PET-MAD (102 atoms): 1,542 s on 16 vCPUs (AMD EPYC).", "a search for a step's saddles with the learned potential PET-MAD (102 atoms): 1,524 s on 16 vCPUs (Intel Xeon).", "rev-vdW-DF2 search for a saddle and its ends in our DFT code, with the learned potential PET-MAD choosing the steps, 2 runs (102 atoms): 1,428 to 1,715 s each on 16 vCPUs (AMD EPYC, Intel Xeon).", "rev-vdW-DF2 relaxation of a slab in our DFT code (84 atoms): 35 s on 16 vCPUs (AMD EPYC).", "rev-vdW-DF2 single point on a slab in our DFT code, with a search for lower electronic states, 3 runs (84 to 102 atoms): 17 to 292 s each on 16 vCPUs (AMD EPYC).", "r²SCAN+rVV10 single point on a slab in our DFT code, with a search for lower electronic states, 2 runs (84 to 102 atoms): 101 to 184 s each on 16 vCPUs (AMD EPYC).", "optB88-vdW single point on a slab in our DFT code, with a search for lower electronic states, 2 runs (84 to 102 atoms): 38 to 124 s each on 16 vCPUs (AMD EPYC, Intel Xeon).", "RPBE single point on a slab in our DFT code, with a search for lower electronic states, 2 runs (84 to 102 atoms): 43 to 74 s each on 16 vCPUs (AMD EPYC).", "searches for saddles and their ends with a learned potential, and not DFT (102 atoms): 25 s on one shared H100.", "rev-vdW-DF2 force constants of an adsorbate by finite differences in our DFT code, 3 runs (102 atoms): 510 to 1,885 s each on 16 vCPUs (AMD EPYC, Intel Xeon)."]}